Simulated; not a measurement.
{"material": "amorphous Sr₃₈Si₃₂Al₃₀ oxide", "family": "silicate glasses and oxynitrides", "design": {"base": "Si", "second": "Al", "second_percent": 30, "third": "Sr", "third_percent": 38, "fourth": null, "fourth_percent": 0, "nitrogen": 0}, "nominal_atomic_percent": {"Al": 12.15, "O": 59.51, "Si": 12.96, "Sr": 15.38}, "method": "One cell of this glass, which learned potentials quenched from the melt and DFT then relaxed. One cell's values scatter about the glass's. Springs kept the hot anions from pairing. So fast a quench leaves more disorder than a real glass has, and the composition may really crystallise or unmix. VASP then calculated the cells in r²SCAN+rVV10 at one k-point, without spin. A cell counts as relaxed if no force is over 0.15 eV/Å. A learned potential proposes how the ions follow a strain or a field, and directions in which it slides are pinned. That can leave one cell's modulus a fifth too high. The moduli are Voigt's averages, an upper bound. Neighbours are counted within 1.32 times the cation's usual distance to its three nearest anions, and their means are over the cations. The mean bond length averages each kind of bond's median. The formation energy is from the elements' crystals and molecules, whose runs had their own cutoff and k-meshes, with no correction. The electrons' responses are plain r²SCAN's. The spectrum is of independent electrons on a finer mesh, with the empty bands raised by HSE06's shift. Tauc's line is fitted where α is 30,000 to 200,000 per cm, and no gap is given where it ends well below the cells' lowest transitions. The index is at 633 nm, from ε∞ in a finite field, with that spectrum's dispersion.", "check_against_measurements": {"summary": "Against measurements on dense films and bulk glasses of oxides and oxynitrides, this method's mean error, and its root-mean-square error in a change, were: density 1% low and 5% (45 cases); Young's modulus 18% low and 21% (29 cases); index 1% high and 3% (34 cases); dielectric constant κ 3% low and 37% (76 cases); Tauc gap 13% low and 23% (31 cases, and 1 with no value). Over amorphous materials of all sorts, they were 1% high and 2% for 50 bond lengths, and 1% high and 13% for 53 coordination numbers. No formation energy or thermal conductivity was compared.", "properties": {"density": {"bar": "met", "least_change_taken_as_resolved": "12%"}, "Young's modulus": {"bar": "missed, with an error in a change of 21% (23% among films), against a bar of 11% and 64% for predicting no change", "least_change_taken_as_resolved": "26%"}, "refractive index": {"bar": "missed, with an error in a change of 4.1% among films, against a bar of 3.5% and 19% for predicting no change", "least_change_taken_as_resolved": "7%"}, "dielectric constant κ": {"bar": "missed, with an error in a change of 37% (45% among films), against a bar of 15% and 90% for predicting no change", "least_change_taken_as_resolved": "45%"}, "Tauc gap": {"bar": "missed, with an error in a change of 23%, against a bar of 9% and 39% for predicting no change", "least_change_taken_as_resolved": "26%"}, "mean bond length": {"bar": "missed, with an error in a change of 2.7% among films, against a bar of 2% and 22% for predicting no change", "least_change_taken_as_resolved": "4%"}, "mean coordination number": {"bar": "missed, with an error in a change of 13% (15% among films), against a bar of 10% and 69% for predicting no change", "least_change_taken_as_resolved": "17%"}}}, "atoms_in_the_cell": {"Al": 12, "O": 60, "Si": 13, "Sr": 16}, "density_g_per_cm3": 3.488, "youngs_modulus_gpa": 69.287, "mean_coordination": 5.098, "mean_bond_length_angstrom": 2.148, "formation_energy_ev_per_atom": -3.248, "static_dielectric_constant": 8.453, "refractive_index": 1.638, "tauc_gap_ev": 5.641, "bulk_modulus_gpa": 54.235, "shear_modulus_gpa": 26.916, "electronic_dielectric_constant": 2.638, "hse06_gap_between_levels_at_gamma_ev": 5.17, "failures": [], "structure_from_the_learned_potential": {"cubic_cell_side_angstrom": 11.359, "positions_angstrom": {"Al": [[0.07, 5.422, 3.257], [2.497, 1.997, 7.175], [5.266, 2.311, 8.562], [3.993, 7.711, 8.05], [1.441, 8.29, 8.035], [0.782, 7.749, 4.896], [6.264, 6.596, 2.834], [7.789, 6.791, 5.607], [6.324, 1.773, 0.207], [11.154, 3.78, 6.068], [6.489, 0.697, 6.003], [4.605, 2.697, 4.947]], "O": [[8.7, 2.351, 7.77], [10.57, 0.535, 7.039], [8.279, 0.489, 5.843], [5.571, 8.761, 7.835], [0.135, 11.344, 2.678], [4.718, 4.189, 5.913], [1.22, 3.075, 6.755], [9.343, 7.079, 6.296], [5.677, 10.485, 5.671], [8.501, 10.56, 9.561], [3.653, 9.133, 3.529], [5.274, 5.403, 11.227], [6.189, 1.975, 4.836], [10.296, 3.187, 0.015], [9.268, 2.414, 2.433], [9.811, 9.547, 3.542], [5.453, 1.536, 10.104], [5.689, 1.028, 7.492], [0.559, 4.42, 4.603], [3.312, 1.694, 5.617], [1.835, 0.406, 7.532], [2.939, 9.046, 7.424], [3.378, 2.817, 0.782], [3.019, 0.769, 2.494], [5.915, 3.912, 8.315], [7.653, 6.424, 3.917], [1.443, 8.698, 9.793], [3.131, 10.146, 11.224], [7.733, 0.673, 0.289], [4.606, 6.541, 3.454], [9.98, 2.597, 5.476], [4.748, 7.991, 5.587], [0.098, 0.34, 9.62], [7.893, 5.865, 0.052], [0.756, 9.526, 4.689], [10.949, 6.952, 3.941], [1.341, 6.04, 2.165], [7.067, 3.334, 0.141], [0.56, 2.864, 1.996], [10.327, 7.115, 8.782], [10.731, 5.005, 7.221], [6.228, 10.005, 10.956], [3.509, 2.678, 8.41], [2.409, 6.696, 8.254], [0.173, 9.689, 7.808], [5.448, 1.347, 1.677], [10.13, 4.829, 2.217], [0.745, 8.802, 2.164], [6.399, 4.95, 2.122], [8.73, 9.646, 0.646], [0.474, 7.4, 6.63], [7.037, 5.418, 6.357], [4.054, 8.06, 9.874], [4.05, 3.081, 3.306], [7.329, 8.48, 5.833], [4.797, 6.105, 7.71], [6.441, 7.941, 1.786], [11.035, 7.238, 0.445], [2.419, 7.132, 4.752], [2.457, 7.584, 0.556]], "Si": [[5.871, 8.982, 6.257], [5.69, 4.902, 7.057], [1.004, 7.408, 1.333], [0.027, 9.839, 3.222], [6.693, 4.853, 0.491], [9.327, 1.551, 6.579], [0.376, 11.289, 8.084], [3.976, 1.993, 2.043], [10.392, 3.268, 1.636], [3.848, 7.735, 4.236], [10.496, 6.591, 7.286], [2.765, 8.667, 10.697], [7.766, 10.498, 10.99]], "Sr": [[4.698, 10.704, 9.18], [3.661, 4.849, 9.606], [3.573, 5.044, 1.822], [7.859, 3.756, 3.859], [1.491, 1.016, 0.502], [1.193, 1.894, 3.977], [8.864, 0.143, 2.479], [9.586, 9.625, 6.087], [6.347, 7.62, 10.673], [4.766, 10.131, 1.709], [3.062, 10.53, 5.5], [9.254, 1.614, 9.872], [10.068, 5.415, 10.535], [2.464, 5.264, 6.315], [9.052, 7.61, 2.137], [10.477, 9.18, 10.177]]}}, "structure_relaxed_by_dft": {"cubic_cell_side_angstrom": 11.325, "positions_angstrom": {"Al": [[0.07, 5.368, 3.284], [2.492, 2.025, 7.192], [5.266, 2.323, 8.557], [3.995, 7.703, 8.017], [1.451, 8.289, 7.984], [0.789, 7.719, 4.871], [6.225, 6.566, 2.796], [7.769, 6.808, 5.562], [6.3, 1.752, 0.214], [11.113, 3.791, 6.126], [6.477, 0.707, 5.997], [4.61, 2.721, 4.944]], "O": [[8.715, 2.383, 7.801], [10.574, 0.563, 7.039], [8.265, 0.502, 5.878], [5.563, 8.758, 7.812], [0.104, 11.293, 2.616], [4.753, 4.212, 5.899], [1.18, 3.09, 6.868], [9.349, 7.069, 6.179], [5.655, 10.472, 5.63], [8.489, 10.536, 9.497], [3.643, 9.092, 3.504], [5.256, 5.38, 11.178], [6.186, 1.978, 4.826], [10.274, 3.242, 0.033], [9.241, 2.334, 2.401], [9.746, 9.504, 3.521], [5.418, 1.519, 10.085], [5.649, 1.036, 7.471], [0.583, 4.419, 4.667], [3.27, 1.773, 5.61], [1.876, 0.418, 7.551], [2.951, 9.034, 7.356], [3.358, 2.731, 0.809], [3.029, 0.743, 2.604], [5.949, 3.906, 8.301], [7.602, 6.426, 3.885], [1.441, 8.674, 9.747], [3.096, 10.1, 11.241], [7.707, 0.651, 0.278], [4.578, 6.489, 3.421], [9.961, 2.606, 5.482], [4.775, 7.944, 5.547], [0.119, 0.326, 9.63], [7.876, 5.849, 0.025], [0.76, 9.486, 4.614], [10.932, 6.926, 3.908], [1.313, 5.967, 2.149], [7.055, 3.308, 0.121], [0.563, 2.902, 2.038], [10.21, 7.194, 8.71], [10.658, 5.02, 7.271], [6.189, 9.975, 10.872], [3.524, 2.733, 8.39], [2.41, 6.693, 8.215], [0.194, 9.676, 7.771], [5.455, 1.31, 1.704], [10.026, 4.769, 2.341], [0.647, 8.74, 2.06], [6.397, 4.925, 2.099], [8.673, 9.576, 0.614], [0.484, 7.386, 6.608], [7.068, 5.447, 6.378], [4.041, 8.055, 9.841], [4.079, 3.094, 3.301], [7.33, 8.494, 5.822], [4.813, 6.105, 7.717], [6.376, 7.914, 1.742], [10.987, 7.093, 0.365], [2.42, 7.095, 4.744], [2.426, 7.502, 0.53]], "Si": [[5.858, 8.972, 6.231], [5.716, 4.911, 7.056], [0.962, 7.314, 1.288], [11.314, 9.784, 3.162], [6.679, 4.829, 0.469], [9.316, 1.569, 6.6], [0.407, 11.266, 8.083], [3.979, 1.954, 2.092], [10.349, 3.262, 1.657], [3.843, 7.694, 4.214], [10.447, 6.616, 7.241], [2.746, 8.627, 10.677], [7.732, 10.455, 10.919]], "Sr": [[4.619, 10.683, 9.135], [3.625, 4.881, 9.577], [3.548, 4.995, 1.789], [7.885, 3.761, 3.823], [1.488, 0.944, 0.57], [1.108, 1.865, 3.999], [8.704, 0.099, 2.504], [9.572, 9.619, 6.082], [6.35, 7.6, 10.577], [4.801, 10.056, 1.695], [3.059, 10.551, 5.407], [9.269, 1.608, 9.894], [9.966, 5.36, 10.314], [2.492, 5.233, 6.3], [9.033, 7.533, 2.083], [10.449, 9.154, 10.16]]}}, "run_times": ["melt and quench on the learned potential PET-MAD-S 1.6 (with VASP's single points, to correct its pressure), 6 runs (99 to 101 atoms): 5,919 to 14,065 s each on 4 vCPUs (AMD EPYC).", "r²SCAN+rVV10 relaxation in VASP, 6 runs (99 to 101 atoms): 224 to 1,133 s each on 16 vCPUs (AMD EPYC, Intel Xeon).", "r²SCAN response to a field in VASP, 4 runs (99 to 101 atoms): 853 to 1,479 s each on 16 vCPUs (AMD EPYC, Intel Xeon).", "r²SCAN+rVV10 force constants in VASP, 4 runs (99 to 101 atoms): 476 to 714 s each on 16 vCPUs (AMD EPYC, Intel Xeon).", "r²SCAN+rVV10 elastic constants in VASP, 6 runs (99 to 101 atoms): 637 to 1,480 s each on 16 vCPUs (AMD EPYC, Intel Xeon).", "HSE06 levels in VASP, 4 runs (99 to 101 atoms): 204 to 291 s each on 16 vCPUs (AMD EPYC, Intel Xeon).", "r²SCAN optical spectrum in VASP, 4 runs (99 to 101 atoms): 618 to 727 s each on 16 vCPUs (AMD EPYC)."]}